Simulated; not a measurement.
{"formula": "MgBrCl", "space_group": "P2_1/m", "property": "Bader charges", "method": {"name": "r²SCAN+rVV10, with Bader's analysis of the density", "program": "our DFT code", "known_error": "In our tests on over 100 crystals, our DFT code's and VASP's mean charges of an element differed by 0.01 e in the median, and by about 0.3 e at most, in perchlorates, where our DFT code's match a calculation with all the electrons."}, "notes": ["A Bader charge is not an oxidation state: in a salt it's usually smaller, and in an alloy it also counts how the atoms share the space.", "Our own script averages the atoms' charges, and gives any maximum of the density on a bond between two like atoms of a non-metal or metalloid to those atoms.", "The remaining notes are on the crystal's structure and ground state.", "The gap of a halide in r²SCAN+rVV10 is typically 25 to 35% too narrow, by our tests."], "structure": {"cell": {"a": 6.446, "b": 3.73, "c": 6.132, "beta": 91.36}, "sites": [["Mg", "2e", 0.2437, 0.25, 0.0037], ["Br", "2e", 0.59, 0.25, 0.2472], ["Cl", "2e", 0.9129, 0.25, 0.7797]], "relaxed_in": "r²SCAN+rVV10", "starting_structure": "a calculated one from the Alexandria database"}, "values": {"mean_charges_e": {"Mg": 1.73, "Br": -0.85, "Cl": -0.88}, "mean_basin_volumes_Å3": {"Mg": 5.6, "Br": 36.0, "Cl": 31.8}}, "ground_state": {"method": "r²SCAN+rVV10", "program": "our DFT code", "energy_above_hull_meV_per_atom": 6, "magnetic_order": "none"}, "run_times": {"this_property": ["Our DFT code, r²SCAN+rVV10 single point with Bader charges (6 atoms, 240 k-points): 23 s on 4 vCPUs (Intel Xeon)."]}}